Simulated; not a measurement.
{"formula": "Mg8Pt2Ag", "space_group": "C2/m", "property": "electric field gradients and quadrupole couplings", "method": {"name": "r²SCAN", "program": "dft", "known_error": "These runs use's own PAW data, which differ from the ground state's."}, "notes": ["The gradients are for atoms at rest. Vzz is the tensor's principal value of largest size. A coupling is the size of eQVzz/h, for the isotope's tabulated quadrupole moment Q (Stone, IAEA, INDC(NDS)-0833, 2021). A site's number counts its element's sites in the structure's order.", "Spin–orbit coupling is left out, which can move the gradients at and beside Pt. In our tests it moved some heavy elements' by next to nothing, and Bi's in Bi₂Se₃ by over half.", "We haven't compared a gradient at Pt with measurement, so the known error doesn't cover it."], "caution": "Some of these results are doubtful; see the notes after them.", "values": {"sites": {"Mg1": {"Vzz_1e21_V_per_m2": -3.08, "asymmetry": 0.87, "isotope": "25Mg", "quadrupole_coupling_size_MHz": 14.8, "highest_NQR_line_MHz": 4.0}, "Mg2": {"Vzz_1e21_V_per_m2": 1.31, "asymmetry": 0.36, "isotope": "25Mg", "quadrupole_coupling_size_MHz": 6.32, "highest_NQR_line_MHz": 1.85}, "Mg3": {"Vzz_1e21_V_per_m2": 1.49, "asymmetry": 0.92, "isotope": "25Mg", "quadrupole_coupling_size_MHz": 7.17, "highest_NQR_line_MHz": 1.92}, "Pt": {"Vzz_1e21_V_per_m2": -7.05, "asymmetry": 0.29, "Vzz_axis": "at 22° to its shortest bond (to Mg)"}, "Ag": {"Vzz_1e21_V_per_m2": -3.23, "asymmetry": 0.74}}}, "structure": {"cell": {"a": 8.011, "b": 11.667, "c": 4.921, "beta": 104}, "sites": [["Mg", "4g", 0, 0.2432, 0], ["Mg", "4i", 0.3692, 0, 0.1812], ["Mg", "8j", 0.1909, 0.1299, 0.5807], ["Pt", "4h", 0, 0.3204, 0.5], ["Ag", "2a", 0, 0, 0]], "relaxed_in": "r²SCAN", "starting_structure": "a calculated one from the Alexandria database"}, "ground_state": {"method": "r²SCAN", "program": "dft", "energy_above_hull_meV_per_atom": 89, "magnetic_order": "none"}, "notes_on_the_results": {"notes": ["At Pt, a coarser mesh of k-points changes the gradient by 5%.", "By Löwdin's projections in the DFT code, Pt's d orbitals hold 9.58 electrons, and dxy + dx²−y² − (dxz + dyz)/2 − dz² is 0.00, with z along the axis of Vzz. These counts move charge from anions to cations, so they compare only between sites with like neighbours, and to about 0.03 electron. A positive imbalance makes Vzz more positive, but uneven p orbitals, which aren't counted, often outweigh it.", "The gradient at Pt is what is left of large parts that cancel.", "At Mg1, Mg2, Mg3 and Ag, a coarser mesh of k-points may change the gradient by up to a quarter, or by 0.04 × 10²¹ V/m² where it is small.", "Where the asymmetry is near 1, Vzz's sign and axis say little."]}, "run_times": {"this_property": ["r²SCAN single point with electric field gradients (11 atoms, 896 k-points): 1.9 min on 4 vCPUs (Intel Xeon).", "r²SCAN single point with electric field gradients on a coarser k-mesh as a check (11 atoms, 441 k-points): 33 s on 4 vCPUs (Intel Xeon).", "r²SCAN single point (11 atoms, 441 k-points): 19 s on 16 vCPUs (Intel Xeon).", "Together these used 15 vCPU-minutes."]}}